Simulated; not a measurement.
{"property": "migration barrier of a dopant or an impurity", "host": "GeO2", "host_structure": "rutile", "guest": "S", "defect": "interstitial S", "charge": 2, "unpaired_electrons": 0, "choice_of_charge": "A rough first look in r²SCAN tried the charges +2, 0 and −2, and set aside −2, for which it had no lowest form that held its carriers. This one was taken as the lowest of the rest over part of the gap. It needn't be the stable one at a given Fermi level.", "definition": "The highest point of the lowest path that was found on which the guest can travel without end in at least one direction, counted from the defect's lowest form (a form is a relaxed local minimum), at a fixed charge and spin. As for diffusion in equilibrium, the path needn't pass through that form, though a guest that starts there has to get out of it first. The guest may take a host atom's site while that atom stays beside it (within 3.3 Å for the lowest form, unless the path has a lower one, and about 4.7 Å on the way, or 0.3 Å more in the larger cell). It leaves out the energy to form the defect, and any trapping at others.", "method": "Plane-wave PAW DFT in our DFT code, on the host's r²SCAN lattice, with the supercell fixed and all atoms free. Forms were relaxed from many starts and joined by climbing-image elastic bands, in r²SCAN at 420 eV, in 96 sites with one mean-value k-point. The search then went on from its low forms and hops in 288 sites with one mean-value k-point. In all it took 105 relaxations and 86 bands in r²SCAN. r²SCAN's barrier is from single points on the deciding structures, at 520 eV with 2×2×2 k-points. HSE06's adds to each of those the change from r²SCAN to HSE06 in the 96-site cell, where both relaxed the forms and the bands. HSE06 had no search of its own. The barrier has no spin polarisation. Single points at 420 eV, with the searches' k-points, then tested the lowest form and the highest saddle against r²SCAN's triplet and, if that lay under 2.5 eV above, against a start with opposite spins. Warnings about magnetism can come from those. A charged cell has a uniform background, and no correction, which would nearly cancel in a barrier. There is no zero-point, thermal, spin–orbit or added dispersion term.", "known_errors": "Against measured barriers of interstitials, r²SCAN missed 13 in covalent semiconductors, mostly silicon, by 0.11 eV on average (at worst 0.75 too low); 5 of H, Li and He in TiO₂, SnO₂ and In₂O₃ by 0.42 eV on average (at worst 1.15 too low); and 10 loosely measured ones, most in nitrides, by 0.43 eV on average (at worst 1.15 too low). HSE06 did about as well. None was of a halogen or in HfO₂, ZrO₂ or Al₂O₃, and a measured barrier can include trapping or be along a harder direction. The search can miss a lower form or path. A second one, with other random starts and twice the effort, moved 3 of 97 barriers by over 0.1 eV. VASP, on the same structures, came within 0.02 eV of 18 r²SCAN barriers of closed-shell defects in hosts with a gap, on average, and 0.11 at worst.", "migration_barrier_eV": {"r2SCAN": 2.32, "HSE06": 2.36}, "r2SCAN_barrier_is_for_travel": "along [1 1 0]", "directions": {"about": "These are r²SCAN's as relaxed, and those by extent count from form A. Directions and planes are in the conventional cell, and stand for their equivalents, which together may span more dimensions than one path does. All but the lowest had a lighter search, and so are upper bounds.", "r2SCAN_barriers_by_extent_of_travel_eV": {"along [1 1 0]": 2.32, "in all three dimensions": 2.51}}, "path": {"about": "Structures and energies here are r²SCAN's as relaxed, before the final single points, and energies count from form A. A letter stands for all of a form's copies by symmetry, and a hop may be taken either way. Up to five of the lowest forms are listed, with those on the path. Other atoms than those named may lie well off their sites.", "forms": {"A": {"r2SCAN_energy_eV": 0.0, "is": "S between the sites, with a displaced Ge atom 2.2 Å from it. Nearest to the guest are 2 O at 1.64 to 1.67 Å and 1 O at 2.02 Å."}, "B": {"r2SCAN_energy_eV": 1.36, "is": "S between the sites. Nearest to the guest are 2 O at 1.64 Å and 1 O at 2.05 Å."}, "C": {"r2SCAN_energy_eV": 1.73, "is": "S 0.9 Å from a site of O, with a displaced O atom 1.5 Å from it. Nearest to the guest are 2 O at 1.47 to 1.61 Å."}, "D": {"r2SCAN_energy_eV": 2.14, "is": "S between the sites. Nearest to the guest are 3 O at 1.70 to 1.93 Å."}, "E": {"r2SCAN_energy_eV": 2.27, "is": "S 0.5 Å from a site of Ge, with a displaced Ge atom 3.0 Å from it. Nearest to the guest are 3 O at 1.59 to 1.62 Å and 1 O at 2.09 Å."}}, "hops": [{"hop": 1, "between": ["A", "D"], "largest_moves": "S by 1.4 Å", "r2SCAN_energies_along_it_eV": [0.0, 0.01, 0.17, 1.0, 1.83, 2.32, 2.14], "is_the_highest": true}, {"hop": 2, "between": ["A", "D"], "largest_moves": "Ge by 1.0 Å and S by 1.0 Å", "r2SCAN_energies_along_it_eV": [0.0, 0.42, 1.47, 2.2, 2.14]}, {"hop": 3, "between": ["A", "A"], "largest_moves": "S by 1.3 Å and Ge by 1.2 Å", "r2SCAN_energies_along_it_eV": [0.0, 0.47, 1.72, 0.93, 0.09, 0.0]}], "a_sequence_of_hops_that_repeats": [1, 2, 3], "at_the_highest_saddle": "Nearest to the guest are 3 O at 1.79 to 1.87 Å."}, "r2SCAN_as_relaxed_by_sites_in_the_supercell_eV": {"96": 2.34, "288": 2.32, "96, for the larger cell's form and saddle": 2.34}, "structures": {"about": "The cells are the host's r²SCAN ones. The atoms are those within 4.5 Å of the guest, in Å from it, as r²SCAN relaxed them. The saddle needn't lie beside the lowest form.", "space_group": "P4_2/mnm (136)", "conventional_cell_ang": [[4.41, 0.0, 0.0], [0.0, 4.41, 0.0], [0.0, 0.0, 2.87]], "supercell_ang": [[8.821, 8.821, 8.609], [8.821, -8.821, -8.609], [-8.821, 8.821, -8.609]], "lowest_form": ["S 0.00 0.00 0.00", "O 0.61 0.09 -1.52", "O -1.66 -0.22 0.04", "O 0.84 0.20 1.82", "Ge -0.40 2.18 0.12", "O 1.36 -2.15 0.11", "O -1.11 2.03 -1.49", "O 1.31 2.52 0.11", "O -1.10 1.99 1.71", "Ge 2.18 -1.28 -1.34", "O 2.85 -0.27 0.10", "Ge 2.11 -1.17 1.60", "O -0.99 -2.44 -1.31", "O -0.98 -2.43 1.52", "Ge -0.20 1.11 -2.86", "Ge -2.47 -1.20 -1.39", "Ge -2.43 -1.20 1.59", "O -1.56 -0.26 -2.77", "Ge -0.11 1.05 3.06", "O -1.52 -0.28 2.97", "Ge -0.14 -3.37 0.11", "O 1.25 -2.05 -2.76", "O -3.24 -2.01 0.11", "O 1.20 2.42 -2.73", "O 1.25 -2.05 3.02", "O -3.74 0.20 -1.34", "O 2.90 -0.28 -2.74", "O -3.71 0.21 1.55", "O -3.22 2.42 0.11", "O 1.20 2.47 2.99", "O 3.41 1.94 -1.32", "O -1.36 3.91 0.12", "Ge 2.16 3.35 -1.35", "O 3.41 1.93 1.56", "O 2.99 -0.33 3.03", "O 0.69 0.22 -4.21", "Ge 2.16 3.34 1.60", "Ge -0.15 -3.35 -2.76", "Ge -2.51 3.32 -1.40", "Ge 4.27 1.07 0.12", "Ge -2.50 3.31 1.63", "O 0.69 -4.21 -1.33", "Ge -0.14 -3.34 2.99"], "highest_saddle": ["S 0.00 0.00 0.00", "O -0.75 -1.19 1.11", "O 1.61 -0.80 -0.02", "O -1.60 0.95 -0.13", "O 0.96 1.47 -1.48", "Ge -0.11 -2.46 -0.23", "O -1.08 -1.55 -1.65", "O 1.20 1.70 1.41", "Ge 0.23 2.52 -0.06", "Ge -2.45 0.15 1.33", "Ge 2.45 0.16 1.37", "Ge -2.35 0.01 -1.60", "Ge 2.40 0.09 -1.57", "O -1.31 0.91 2.66", "O 1.41 -0.74 2.70", "O -3.13 -0.83 -0.11", "O 1.36 -0.75 -2.92", "O -1.32 0.89 -2.93", "O 3.20 0.97 -0.13", "O 0.85 -2.99 1.26", "O -0.80 3.13 1.31", "Ge 0.11 -2.14 2.75", "O 0.91 -2.99 -1.59", "O -0.78 3.13 -1.50", "Ge 0.09 2.32 2.76", "Ge -0.01 -2.14 -3.02", "Ge 0.02 2.28 -2.96", "O -1.42 -3.60 -0.12", "O 1.47 3.77 -0.12", "O 3.67 -1.26 1.33", "O -3.64 1.48 1.32", "O 3.63 -1.28 -1.55", "O -3.03 -0.81 2.74", "O -3.60 1.42 -1.56", "O 3.20 0.93 2.82", "O -0.79 -1.25 4.13", "O -3.11 -0.77 -3.04", "O 3.13 0.95 -3.00"]}, "warnings_in_any_run_including_those_set_aside": {"cutoff_below_recommended": "The cutoff of 420 eV is below the recommended 500 eV.", "neb_end_point": "The first end point is at least 1.191 eV higher than another geometry on the same side of the energy maximum, so the barrier from this end point is underestimated.", "lost_moment": "An atom or the cell lost its initial magnetic moment."}, "run_times": ["a first look at one charge, with several r²SCAN relaxations side by side, in our DFT code (97 atoms): 359 s on 16 vCPUs (AMD EPYC).", "a stretch of the search, which is many r²SCAN relaxations and elastic bands, in our DFT code, 5 runs (97 to 289 atoms): 622 to 6,667 s each on 16 vCPUs (AMD EPYC).", "r²SCAN single point, in our DFT code, 2 runs (97 atoms): 17 to 21 s each on 16 vCPUs (AMD EPYC).", "r²SCAN single point, at the higher cutoff and on the finer mesh, in our DFT code, 4 runs (289 atoms): 229 to 382 s each on 16 vCPUs (AMD EPYC).", "relaxations in r²SCAN and then in HSE06, in our DFT code (97 atoms): 116 s on 16 vCPUs (AMD EPYC).", "elastic bands in r²SCAN and then in HSE06, with their ends' relaxations, in our DFT code, 3 runs (97 atoms): 618 to 702 s each on 16 vCPUs (AMD EPYC).", "HSE06 single point, in our DFT code (97 atoms): 58 s on 16 vCPUs (AMD EPYC).", "r²SCAN single points that test a closed shell against spin-polarised states, in our DFT code (289 atoms): 625 s on 16 vCPUs (AMD EPYC).", "r²SCAN and HSE06 single points that test a closed shell against spin-polarised states, in our DFT code, 2 runs (97 atoms): 193 to 201 s each on 16 vCPUs (AMD EPYC)."]}